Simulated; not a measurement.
{"material": "A free film of polar orthorhombic (Pca2₁) Hf0.5Zr0.5O2 with (111) faces, 3 layers of cations thick, at its crystal's own lattice, with 1 × (F⁻ added on the polarisation's positive face and O replaced by F on its negative one) in the cell", "series": ["A free film of polar orthorhombic (Pca2₁) Hf0.5Zr0.5O2 with (111) faces, at its crystal's own lattice, with 1 × (F⁻ added on the polarisation's positive face and O replaced by F on its negative one) in the cell. What changes is the thickness.", "A free film of polar orthorhombic (Pca2₁) Hf0.5Zr0.5O2 with (111) faces, 3 layers of cations thick, at its crystal's own lattice. What changes is what cancels the polarisation's bound charge.", "A free film of a compound in the phase polar orthorhombic (Pca2₁) with (111) faces, 3 layers of cations thick, at its crystal's own lattice, with 1 × (F⁻ added on the polarisation's positive face and O replaced by F on its negative one) in the cell. What changes is the compound."], "method": "Plane-wave PAW DFT in VASP 6.6.1, with static nuclei and a 600 eV cutoff, on a neutral periodic film of Zr6Hf6O23F2 with 14 Å of vacuum and a dipole correction. It was cut from the crystal's r²SCAN+rVV10 structure (indexed on a cell of 5.248, 5.039 and 5.061 Å at 90.0°, 90.2° and 90.0°), with a face of 7.142 × 7.275 Å at 60.9°. Hf and Zr fill alternate planes, which cross the film. Energies are on a 1×2 k-mesh that is shifted off Γ. Levels are on a 2×2 one with Γ, which can miss a band's edge, and so are HSE06's energies, as differences from r²SCAN+rVV10's. One-shot HSE06 is HSE06's energy and levels on r²SCAN+rVV10's orbitals, without self-consistency. There is no vibrational energy, substrate or electrode. The learned potential PET-MAD, with an electrostatic term of ours, relaxed 768 arrangements of a face on 1 cut of the crystal, with the inside held, and then 32 whole films. With its steps, r²SCAN+rVV10 relaxed 2 structures, and this is the lowest that keeps the phase. The others ended +0.24 eV from it. No larger cell was searched, and no other phase unless the film fell into it. Every atom was free, with no symmetry. The other functionals' values are single points on that structure and on its crystal's. By our own marks, a film keeps its phase if at most a twentieth of its middle layers' bonds break, as few are new, and as vectors they lie within 0.35 Å of the crystal's on average. A bond that moves by over 1.2 Å counts as broken.", "known_errors": ["We have no measured energy for this sort of ending.", "The crystals' ionisation energies in HSE06, one-shot or self-consistent, against 9 from photoemission on oxides and GaN: 7% off on average (our mark is 10%), and 3 are too large in size; the changes between them are 71% off (mark 50%), and 24 of 27 go the right way. This missed our marks.", "A search with twice the effort, from another seed, found a lower form, by over 0.02 J/m², in 3 of 34 films with an ending or moved ions that keep their phase. The largest gain was 0.09 J/m², or 8% of their mean surface energy.", "The records give the forms so found, but a film with no such start may have missed as much.", "In PBEsol, Quantum ESPRESSO's energies for each area differ from VASP's by 1.1% on average, in 82 of our bare films.", "On average over the 306 of our bare Hf0.5Zr0.5O2 films that had both, one-shot HSE06 differs from self-consistent HSE06 by 0.2% in the energy for each area, +0.05 eV (+0.6%) in the ionisation energy and +0.13 eV (+2.4%) in the gap."], "thickness_at_the_crystal's_density_nm": 0.88, "r²SCAN+rVV10_phase": "Of the 53 bonds that its middle has as cut, it has broken 0, and it has made 0 new. As vectors they lie 0.08 Å from the crystal's. The coordination there is 6.7. So it keeps its phase.", "energies": {"about": "The film's energy over that of its crystal and the gases, for the area of its two faces, so it's their mean. The cell takes up 2 HF and gives off 1 H2O, as free molecules at 0 K.", "surface_energy_J_per_m2": {"r²SCAN+rVV10": 1.057, "r²SCAN": 0.833, "PBEsol": 0.814, "LDA": 1.002, "one-shot HSE06": 0.764, "HSE06": 0.762, "spread_as_percent_of_the_main_value": 28}, "the_compound's_usual_phase": "monoclinic (P2₁/c)", "the_film's_energy_over_that_phase's_crystal_and_the_gases_meV_per_cation": {"r²SCAN+rVV10": 537.6, "r²SCAN": 447.9, "PBEsol": 439.6, "LDA": 516.4, "one-shot HSE06": 427.0, "HSE06": 426.2}, "its_own_crystal's_part_of_that_meV_per_cation": {"r²SCAN+rVV10": 38.7, "r²SCAN": 54.6, "PBEsol": 55.2, "LDA": 43.3, "one-shot HSE06": 66.1, "HSE06": 66.5}, "energy_of_the_change_from_the_bare_film_eV": {"for": "each pair of charges", "r²SCAN+rVV10": -3.039, "r²SCAN": -2.95, "PBEsol": -2.66, "LDA": -2.915, "one-shot HSE06": -2.679, "HSE06": -2.675, "methods_agree_on_the_sign": "yes"}}, "r²SCAN+rVV10_stress": {"about": "The film's stress beyond its crystal's, as the mean of its two faces. It's positive where a face would shrink, and x is along the cell's first axis.", "surface_stress_N_per_m": {"xx": 4.43, "yy": 3.15, "xy": 0.19}}, "r²SCAN+rVV10_polarisation": {"the_crystal's_bound_charge_by_formal_charges": "0.87 e on each face of the cell (31 μC/cm²), positive on the bottom", "opposite_charge_of_the_moved_ions_e": 1, "cations'_mean_shift_against_the_anions_along_x_y_and_the_normal_A": {"in_the_crystal": [0.204, -0.127, -0.16], "in_the_film's_middle": [0.199, -0.121, -0.176]}, "about_that_shift": "The film's is the crystal's, plus the mean change in each middle cation's offset from the centre of the 8 anions that are its nearest in the unstrained crystal. ", "that_shift_in_the_middle_along_the_crystal's_as_percent_of_it": 101}, "levels_eV": {"the_top's_vacuum_over_the_bottom's": {"r²SCAN+rVV10": -0.38, "r²SCAN": -0.38, "PBEsol": -0.34, "LDA": -0.33, "HSE06": -0.43}, "about_the_edges": "Against the vacuum beside each face. The film's own edges are its last filled and first empty levels, wherever in the film they lie. The crystal's edges are those of the bulk, placed by the mean potential at the middle layers' cations, so they leave out surface states and confinement.", "the_film's_own_edges": {"r²SCAN+rVV10": {"top": {"ionisation_energy": 7.01, "electron_affinity": 2.71}, "bottom": {"ionisation_energy": 7.39, "electron_affinity": 3.09}, "gap": 4.29}, "one-shot HSE06": {"top": {"ionisation_energy": 7.76, "electron_affinity": 2.24}, "bottom": {"ionisation_energy": 8.14, "electron_affinity": 2.63}, "gap": 5.51}, "HSE06": {"top": {"ionisation_energy": 7.7, "electron_affinity": 2.28}, "bottom": {"ionisation_energy": 8.13, "electron_affinity": 2.71}, "gap": 5.42}}, "the_crystal's_edges": {"r²SCAN+rVV10": {"top": {"ionisation_energy": 7.3, "electron_affinity": 2.75}, "bottom": {"ionisation_energy": 7.68, "electron_affinity": 3.13}, "gap": 4.55}, "one-shot HSE06": {"top": {"ionisation_energy": 8.05, "electron_affinity": 2.27}, "bottom": {"ionisation_energy": 8.43, "electron_affinity": 2.65}, "gap": 5.78}, "HSE06": {"top": {"ionisation_energy": 8.0, "electron_affinity": 2.31}, "bottom": {"ionisation_energy": 8.43, "electron_affinity": 2.74}, "gap": 5.69}}, "change_in_the_crystal's_ionisation_energy_from_the_bare_film_as_the_faces'_mean": {"r²SCAN+rVV10": 0.12, "one-shot HSE06": 0.12, "HSE06": 0.13, "methods_agree_on_the_sign": "yes"}}, "r²SCAN+rVV10_structure": {"about": "Coordinations are Hoppe's effective ones, with their weighted bond lengths. An anion's charge is Bader's, with its hydrogens'. A face's anions are those down to 1.2 Å under its outer layer of cations.", "space_group_within_0.05_A": "P1", "its_cut_leaves_two_like_faces": false, "the_crystal": {"coordination": 6.8, "bond_A": 2.139, "bader_charge_e": 2.67, "anions": ["4 O on 3 cations at 2.11 Å, -1.33 e", "4 O on 4 cations at 2.18 Å, -1.35 e"]}, "layers_of_cations_from_the_top": {"coordination": [5.9, 6.7, 5.8], "bond_A": [2.116, 2.138, 2.122], "bader_charge_e": [2.66, 2.67, 2.66]}, "spacings_between_them_A": [2.935, 2.959], "their_changes_from_the_crystal's_percent": [-0.5, 0.3], "each_face's_anions_and_any_foreign_ones_inside": {"top": ["1 F on 2 cations at 2.17 Å, -0.78 e", "1 O on 2 cations at 1.99 Å, -1.26 e", "4 O on 3 cations at 2.15 Å, -1.33 e", "2 O on 4 cations at 2.18 Å, -1.33 e"], "bottom": ["1 F on 1 cation at 1.96 Å, -0.74 e", "1 O on 2 cations at 2.00 Å, -1.24 e", "4 O on 3 cations at 2.17 Å, -1.33 e", "2 O on 4 cations at 2.19 Å, -1.35 e"]}, "cell_A": [[7.142, 0.0, 0.0], [3.541, 6.355, 0.0], [0.0, 0.0, 22.6]], "fractional_positions": {"F": "0.5674 0.6400 0.6905; 0.4910 0.7250 0.3095", "O": "0.0541 0.3393 0.6760; 0.6247 0.2354 0.6684; 0.1179 0.7013 0.6658; 0.4567 0.0119 0.6461; 0.9886 0.0526 0.6125; 0.4483 0.5514 0.5959; 0.8205 0.6449 0.5941; 0.2467 0.3231 0.5594; 0.7127 0.0248 0.5480; 0.3056 0.9132 0.5423; 0.7944 0.3614 0.5361; 0.1143 0.7098 0.5156; 0.6493 0.7302 0.4795; 0.1099 0.2291 0.4669; 0.4930 0.3207 0.4617; 0.8895 0.0081 0.4321; 0.3522 0.7266 0.4206; 0.9720 0.5912 0.4114; 0.4476 0.0479 0.4058; 0.7658 0.4016 0.3753; 0.3107 0.4041 0.3443; 0.7724 0.9084 0.3373; 0.0978 0.0384 0.3360", "Hf": "0.3002 0.3672 0.6435; 0.3040 0.8394 0.6333; 0.9813 0.0424 0.5126; 0.9653 0.5347 0.5088; 0.6426 0.7313 0.3811; 0.6266 0.2090 0.3769", "Zr": "0.7890 0.9143 0.6338; 0.7924 0.3855 0.6335; 0.4590 0.5826 0.5035; 0.4504 0.0729 0.4997; 0.1219 0.2689 0.3763; 0.1069 0.7754 0.3666"}}, "run_times": ["a crystal's r²SCAN+rVV10 relaxation in VASP, with steps from PET-MAD, 2 runs (12 atoms): 255 to 281 s each on 16 vCPUs (AMD EPYC, Intel Xeon).", "a search of the faces with the learned potential PET-MAD, 5 runs (36 to 37 atoms): 219 to 924 s each on 16 vCPUs (AMD EPYC, Intel Xeon).", "a film's r²SCAN+rVV10 relaxation in VASP, with steps from PET-MAD, 5 runs (36 to 37 atoms): 451 to 869 s each on 16 vCPUs (AMD EPYC).", "relaxations with the learned potential PET-MAD, 2 runs (36 to 37 atoms): 25 to 41 s each on 8 vCPUs (AMD EPYC, Intel Xeon).", "a film's single points in VASP, in r²SCAN+rVV10, r²SCAN, PBEsol and the LDA, with Bader's charges by critic2, 2 runs (36 to 37 atoms): 373 to 568 s each on 16 vCPUs (AMD EPYC, Intel Xeon).", "a film's one-shot HSE06 single point in VASP, after one in r²SCAN+rVV10, 2 runs (36 to 37 atoms): 458 to 565 s each on 16 vCPUs (AMD EPYC, Intel Xeon).", "a film's HSE06 single point in VASP, after one in r²SCAN+rVV10, 2 runs (36 to 37 atoms): 2,191 to 2,721 s each on 32 vCPUs (AMD EPYC, Intel Xeon).", "a crystal's single points in VASP, in r²SCAN+rVV10, r²SCAN, PBEsol and the LDA, with Bader's charges by critic2 (12 atoms): 248 s on 8 vCPUs (AMD EPYC).", "a crystal's one-shot HSE06 single point in VASP, after one in r²SCAN+rVV10, 3 runs (12 atoms): 174 to 248 s each on 8 vCPUs (AMD EPYC).", "a crystal's HSE06 single point in VASP, after one in r²SCAN+rVV10, 3 runs (12 atoms): 929 to 1,592 s each on 32 vCPUs (AMD EPYC).", "a crystal's single points in VASP, in r²SCAN+rVV10, r²SCAN, PBEsol and the LDA, with Bader's charges by critic2, 2 runs (12 atoms): 169 to 322 s each on 16 vCPUs (AMD EPYC).", "a molecule's r²SCAN+rVV10 relaxation in VASP, and its single points in the other functionals, 2 runs (2 to 3 atoms): 457 to 496 s each on 16 vCPUs (AMD EPYC)."]}